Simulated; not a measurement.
{"formula": "Ca2Al3Si4", "space_group": "Cmc2_1", "property": "plasma frequency and Fermi velocity", "method": {"name": "r²SCAN", "program": "The DFT code and BoltzTraP2 26.3.1", "known_error": "In our tests on 28 metals, its plasma frequencies missed the measured ones by 13% in the median and were mostly too high, most of all in the magnets Fe and FeSn, at 1.7 and 2.6 times the measured."}, "notes": ["BoltzTraP2 interpolated the bands from 1994 irreducible k-points. The sums over the Fermi surface are at 300 K, without spin–orbit coupling. The plasma frequency is Drude's, unscreened. All electrons are taken to have one mean free path λ, which isn't calculated. Correlations that make electrons heavier are left out."], "structure": {"cell": {"a": 5.743, "b": 14.795, "c": 7.904}, "sites": [["Ca", "4a", 0, 0.1386, 0], ["Ca", "4a", 0, 0.352, 0.1853], ["Al", "4a", 0, 0.0701, 0.592], ["Al", "4a", 0, 0.2556, 0.5592], ["Al", "4a", 0, 0.4462, 0.5367], ["Si", "8b", 0.2155, 0.3119, 0.8295], ["Si", "8b", 0.2327, 0.0244, 0.3105]], "relaxed_in": "r²SCAN", "starting_structure": "a measured one from the Crystallography Open Database"}, "values": {"plasma_frequency_eV": 3.77, "rms_fermi_velocity_1e5_m_per_s": 5.81, "resistivity_times_mean_free_path_1e-16_ohm_m2": 22.3, "lowest_plasma_frequency_eV": 2.5, "highest_plasma_frequency_eV": 4.59, "resistivity_times_mean_free_path_along_best_axis_1e-16_ohm_m2": 16.1, "resistivity_times_mean_free_path_along_worst_axis_1e-16_ohm_m2": 39.6}, "ground_state": {"method": "r²SCAN", "program": "dft", "energy_above_hull_meV_per_atom": 194, "magnetic_order": "none"}, "notes_on_the_results": {"notes": ["The plasma frequency is 4.59 eV along a, 3.91 along c and 2.50 along b, with a root mean square of 3.77. On their own k-mesh, these sums have 0.30 states per eV and atom at the Fermi level.", "The resistivity times λ is 16.1 × 10⁻¹⁶ Ω m² along a, 21.3 along c and 39.6 along b, with a harmonic mean of 22.3."]}, "run_times": {"this_property": ["r²SCAN single point with band energies, 10 runs (18 atoms, 160 k-points): from 15 s (bands at 51 k-points) to 74 s (bands at 997 k-points) on 16 vCPUs (AMD EPYC), summing to 6.8 min.", "BoltzTraP2, band interpolation and Boltzmann transport, 5 runs (18 atoms, 7 bands): from 3 s (51 irreducible k-points) to 35 s (1,994 irreducible k-points) on 4 vCPUs (AMD EPYC), summing to 56 s.", "Together these used 1.9 vCPU-hours."]}}